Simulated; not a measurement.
{"formula": "Ra2Ca2Bi2S", "space_group": "I4/mmm", "property": "Bader charges", "method": {"name": "r²SCAN+rVV10, with Bader's analysis of the density", "program": "our DFT code", "known_error": "In our tests on over 100 crystals, our DFT code's and VASP's mean charges of an element differed by 0.01 e in the median, and by about 0.3 e at most, in perchlorates, where our DFT code's match a calculation with all the electrons."}, "notes": ["A Bader charge is not an oxidation state: in a salt it's usually smaller, and in an alloy it also counts how the atoms share the space.", "Our own script averages the atoms' charges, and gives any maximum of the density on a bond between two like atoms of a non-metal or metalloid to those atoms.", "The values leave out spin–orbit coupling.", "The remaining notes are on the crystal's structure and ground state.", "Nearly all the compounds of Ra from which the hull is built are copies of like elements' compounds, so a missing competing phase is likelier than usual.", "The ground state's two gaps alone don't show whether spin–orbit coupling has inverted the bands.", "Without spin–orbit coupling, the gap in r²SCAN+rVV10 of a compound of Pb, Bi or Po can be far wider than the real one, as it is in PbTe and Bi₂Te₃.", "With spin–orbit coupling a gap in r²SCAN+rVV10 is usually too narrow, unless the bands are inverted, so it needn't be nearer the real one than the gap without."], "values": {"mean_charges_e": {"Ra": 1.32, "Ca": 1.42, "Bi": -1.95, "S": -1.57}, "mean_basin_volumes_Å3": {"Ra": 37.7, "Ca": 15.1, "Bi": 63.2, "S": 30.1}}, "structure": {"cell": {"a": 5.306, "c": 18.61}, "sites": [["Ra", "4e", 0, 0, 0.1733], ["Ca", "4c", 0, 0.5, 0], ["Bi", "4e", 0, 0, 0.3762], ["S", "2a", 0, 0, 0]], "relaxed_in": "r²SCAN+rVV10", "starting_structure": "a guess, made by putting other elements into another crystal's structure, with its cell estimated from like compounds, by learned potentials and a fit to DFT's volumes"}, "ground_state": {"method": "r²SCAN+rVV10", "program": "our DFT code", "energy_above_hull_meV_per_atom": 0, "magnetic_order": "none"}, "run_times": {"this_property": ["Our DFT code, r²SCAN+rVV10 single point with Bader charges (7 atoms, 147 k-points): 58 s on 4 vCPUs (Intel Xeon)."]}}